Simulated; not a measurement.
{"formula": "K2PtCl6", "space_group": "Fm-3m", "property": "band gap under pressure", "method": {"name": "r²SCAN+rVV10, from cells of slightly less and more volume with the shape and atoms relaxed, at 0 K", "program": "dft", "known_error": "In our tests of r²SCAN on nine mostly stiff crystals without moments, the gap's dE/d ln V was on average 1.0 eV from the measured one and its dE/dP 7 meV per GPa, though a soft crystal's error per GPa can be many times that."}, "notes": ["The slopes leave out spin–orbit coupling, which can change them.", "The remaining notes are on the crystal's structure and ground state.", "In our tests on compounds of Rh, Ir, Pd, Pt or Au with oxygen or a halogen, the gap in r²SCAN+rVV10 was typically 30 to 50% narrower than HSE06's, which may itself be too wide.", "With spin–orbit coupling a gap in r²SCAN+rVV10 is usually too narrow, so it needn't be nearer the real one than the gap without."], "structure": {"cell": {"a": 9.661}, "sites": [["K", "8c", 0.25, 0.25, 0.25], ["Pt", "4a", 0, 0, 0], ["Cl", "24e", 0.2407, 0, 0]], "relaxed_in": "r²SCAN+rVV10", "starting_structure": "a measured one from the Crystallography Open Database"}, "values": {"gap_slope_with_pressure_meV_per_GPa": -87.3, "gap_slope_with_log_volume_eV": 1.9, "least_direct_gap_slope_with_log_volume_eV": 1.9, "hydrostatic_bulk_modulus_GPa": 21.7}, "ground_state": {"method": "r²SCAN+rVV10", "program": "dft", "energy_above_hull_meV_per_atom": 0, "band_gap_eV": 1.95, "band_gap_with_spin_orbit_eV": 1.82, "magnetic_order": "none"}, "notes_on_the_results": {"notes": ["With 2% less and more volume (steps of 0.02 in ln V), and the shape and atoms relaxed, the pressure changes by +0.46 and −0.40 GPa, which is a bulk modulus of 21.7 GPa.", "The r²SCAN+rVV10 gap changes by −38 meV when squeezed and by +38 meV when stretched, so dE/d ln V is 1.90 eV and dE/dP is −87.3 meV per GPa.", "The gap stays direct, so the least direct gap has nearly the same slope.", "The remaining notes are on the crystal's structure and ground state.", "An estimate puts this formula's other structure higher. It rests on a stored DFT result in the DFT code's r²SCAN, shifted by a fit to the scale of the DFT code's r²SCAN+rVV10. Only the shift depends on a structure that a learned potential relaxed."]}, "run_times": {"this_property": ["r²SCAN+rVV10 relaxation in a fixed cell, 3 runs (9 atoms, 6×6×6 k-mesh): from 6 s to 9 s (both of those: 3 steps) on 16 vCPUs (AMD EPYC), summing to 23 s.", "r²SCAN+rVV10 single point with band energies, 3 runs (9 atoms, 4×4×4 k-mesh, bands at 22 k-points): 7 to 8 s each on 4 vCPUs (AMD EPYC), summing to 23 s.", "Together these used 7.7 vCPU-minutes."]}}